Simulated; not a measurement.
{"formula": "AgO", "space_group": "P2_1/c", "property": "relaxed structure and formation energy", "method": {"name": "r²SCAN", "program": "dft", "known_error": "On oxides and halides in our tests, it missed measured formation enthalpies by 0.07 eV per atom and volumes by 1% on average. Its competing phases and elements may have used any of our builds. Put on one zero, their energies agreed within 0.13 meV per atom in nine of ten, but about one magnetic run in fifty ended in another state."}, "notes": ["A learned potential took the relaxation's first steps, and DFT finished it. No distortion of lower symmetry was looked for, except any that an order of spins or orbitals brings, so the crystal may be unstable against one.", "The hull is built from a list of measured and predicted phases of these elements, in the same method. Most of those were relaxed by a learned potential and then loosely by DFT, which in a few left the potential's cell as it was.", "In our tests the cohesive energies of 22 transition metals missed by 0.4 eV per atom on average, and a compound carries its elements' errors in proportion.", "A label such as Ag1 counts that element's sites, in the structure's order.", "The formation energy is relative to fcc Ag and O₂ molecules."], "caution": "Some of these results are doubtful; see the notes after them.", "values": {"formation_energy_eV_per_atom": -0.156, "energy_above_hull_meV_per_atom": 0, "cohesive_energy_eV_per_atom": 3.01, "band_gap_eV": 0.16, "gap_is_direct": false, "least_direct_gap_eV": 0.45, "density_g_per_cm3": 7.6, "volume_Å3_per_atom": 13.53, "magnetic_order": "none", "dimensions_of_bonding": 3, "is_polar": false, "nearest_neighbours_Å": {"Ag–O": 2.03}, "neighbours": {"Ag1": "6 O (4 at 2.03 and 2 at 2.88 Å) [AgO₄ square]", "Ag2": "6 O (2 at 2.13, 2 at 2.68 and 2 at 2.95 Å, the nearest two 180° apart)", "O": "6 Ag (3 at 2.03 to 2.13 and 3 at 2.68 to 2.95 Å)"}, "shortest_distances_of_other_pairs_Å": {"Ag–Ag": 3.28}, "lowest_mixture_of_other_formulas": [{"formula": "Ag4O3", "space_group": "I4_1/amd", "share_of_atoms": 0.875, "formation_energy_eV_per_atom": -0.132, "structure_is_by_analogy": true}, {"formula": "O2", "space_group": "C2/m", "share_of_atoms": 0.125, "formation_energy_eV_per_atom": -0.028, "structure_is_from": "the Materials Project"}], "energy_above_that_mixture_meV_per_atom": -36}, "measured": ["Measured at an unlisted temperature: a = 5.852 Å, b = 3.467 Å, c = 5.484 Å and β = 107.66° (Brese et al., Journal of Solid State Chemistry, 1990; COD 1509688). The relaxed volume is 2.1% larger. In the measured cell, the relaxed fractional coordinates put every atom within 0.06 Å of its measured place.", "The measured enthalpy of formation is −0.063 eV per atom, at 298 K, taken here to be of the form with space group P2_1/c (quoted by the CRC Handbook of Chemistry and Physics, 2000).", "The measured band gap is 1.1 eV, the upper end of 1.0–1.1 eV, at an unstated temperature, taken here to be of the form with space group P2_1/c (quoted by Włodarska et al., Physica Status Solidi (RRL) - Rapid Research Letters, 2015).", "Measurements find no magnetic order (diamagnetic; quoted by Domański and Grochala, arXiv:2103.04733, 2021).", "A measured enthalpy of formation is usually for about 298 K, and from the elements in their standard states. It includes zero-point motion and the heat that the compound and its elements take up from 0 K, which a calculated formation energy leaves out.", "A measured gap includes the effects of vibrations and of spin–orbit coupling, which usually narrow it, and an optical one is lower again by the exciton's binding. Where the gap is indirect, a value that isn't said to be direct or indirect may be the lowest direct gap.", "Measured: band gap 1.1 eV (upper end of a quoted experimental range).", "Measured: band gap 1.0 eV (lower end of a quoted experimental range).", "Measured: density 7.4 g/cm³ (pycnometer).", "Measured: density 7.5 g/cm³ (298 K).", "Measured: formation enthalpy -12 kJ/mol (at 298 K).", "Measured: formation enthalpy -12 kJ/mol, or -0.063 eV per atom (at 298 K).", "Measured: formation enthalpy -5.8 kcal/mol for Ag2O2 (298 K).", "Measured: volume 13.33 Å³/atom (diffraction).", "Measured: volume 13.25 Å³/atom (diffraction)."], "structure": {"cell": {"a": 5.797, "b": 3.53, "c": 5.535, "beta": 107.13}, "sites": [["Ag", "2a", 0, 0, 0], ["Ag", "2d", 0.5, 0, 0.5], ["O", "4e", 0.2068, 0.1684, 0.7803]], "relaxed_in": "r²SCAN", "before_relaxation": {"source": "a measured one from the Crystallography Open Database", "space_group": "P2_1/c", "cell": {"a": 5.852, "b": 3.467, "c": 5.484, "beta": 107.66}, "sites": [["Ag", "2a", 0, 0, 0], ["Ag", "2d", 0.5, 0, 0.5], ["O", "4e", 0.2051, 0.153, 0.7813]]}}, "notes_on_the_results": {"notes": ["With a gap as narrow as this crystal's, r²SCAN can put the wrong valley lowest, as it does in Ge.", "Through its 6 O, each Ag shares edges with 12 Ag, and corners with 6 Ag (Ag–O–Ag 150 to 156°).", "Another structure of this formula, one from the Materials Project in space group C2/c, lies 3 meV per atom above the crystal, which counts as a tie, and its volume is about 7% larger.", "The relaxed crystal is itself among the listed phases, one from the Materials Project, and the Materials Project or the COD lists a sample in its space group.", "No lower state came from starting with parallel or opposed spins.", "The band gap is indirect, from Γ to a point near k = (0.27, 0.15, −0.35). The least direct gap lies at a point near k = (0.27, 0, −0.21). Here k is in the reciprocal axes of the conventional cell.", "In r²SCAN, a gap as narrow as this crystal's is often half the real one, or less.", "The measured band gap of 1.1 eV is probably a direct gap, since an optical measurement on electrodeposited films gives a direct gap of that size (Breyfogle et al., Journal of The Electrochemical Society, 1996). It then compares better with a calculated least direct gap than with an indirect one."]}, "run_times": {"relaxation_and_ground_state": ["r²SCAN single point, 6 runs (8 atoms): from 3 s (120 k-points, light settings) to 10 s (336 k-points) on 4 vCPUs, summing to 46 s.", "r²SCAN relaxation (8 atoms, 180 k-points, 8 steps): 12 s on 4 vCPUs (AMD EPYC 9R45).", "r²SCAN single point with band energies, 3 runs (8 atoms, 224 k-points): from 7 s (bands at 36 k-points) to 10 s (bands at 299 k-points) on 4 vCPUs (AMD EPYC 9R45), summing to 24 s.", "Together these used 5.5 vCPU-minutes."]}}